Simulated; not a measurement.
{"formula": "SrMgZnSn2", "space_group": "I-4m2", "property": "orbital make-up of the electronic states", "method": {"name": "r²SCAN, with Löwdin's projections of the states", "program": "our DFT code", "known_error": "In our tests on 61 crystals, our DFT code and VASP agreed within 0.05 eV on a centre and 1 point on a share nine times in ten, but another choice of orbitals often changes a share by 10 to 60% of itself, and typically moves a centre by 0.1 eV, or by 0.3 for an early metal's d and 0.7 for a metal's p."}, "notes": ["Our DFT code projects the states on free atoms' orbitals, made orthogonal by Löwdin's method, and our own script averages over energy, so counts and shares are approximate.", "A shell's centre is the mean energy of the middle 80% of its filled states, over all its element's atoms, and its marks are the means around their 10% and 90% points. Its count includes its share of the bonds, so a formally empty shell has one too.", "In our tests against measurement (in arXiv:1505.05245 and arXiv:2007.11150), r²SCAN put the d states of Zn and Cd 1.6 to 3.2 eV too high.", "Energies are from the Fermi level, and states are counted down to −17 eV. A shell may have gaps between its marks, so its centre is a mean and needn't be a level. Weight in a distant band can pull a mark far out, and the centre too.", "Densities of states are of both spins, and are converged to about 5%, except beside narrow peaks and in dips. Those at the Fermi level are averaged over about 0.1 eV, so beside a steep edge they take in its tail.", "The rest of the states lies in shells that aren't named, such as most elements' outer s, or in no orbital, as between the atoms. Most metals' empty p shells aren't projected on, so their neighbours' counts and shares take in part of that weight.", "The empty d shell of Sr is projected on for the shares, and not for the counts.", "The d shell of Sr is wide enough to take in part of the neighbours' states, so its weight at the Fermi level can be too high.", "These states are calculated without spin–orbit coupling, which would split Sn 5p."], "structure": {"cell": {"a": 4.683, "c": 12.017}, "sites": [["Sr", "2a", 0, 0, 0], ["Mg", "2c", 0, 0.5, 0.25], ["Zn", "2d", 0, 0.5, 0.75], ["Sn", "4e", 0, 0, 0.3806]], "relaxed_in": "r²SCAN", "starting_structure": "a calculated one from the Alexandria database"}, "values": {"filled_shells": {"Zn 3d": {"electrons_per_atom": 10.0, "centre_eV": -7.87, "lower_mark_eV": -8.1, "upper_mark_eV": -7.6}, "Sn 5s": {"electrons_per_atom": 1.6, "centre_eV": -7.95, "lower_mark_eV": -9.5, "upper_mark_eV": -3.6}, "Sn 5p": {"electrons_per_atom": 3.9, "centre_eV": -2.77, "lower_mark_eV": -5.7, "upper_mark_eV": -1.0}}, "states_at_the_fermi_level_per_eV_per_atom": 0.27, "mean_states_per_eV_per_atom_in_ranges_from_the_fermi_level": {"−1.5 to 0 eV": 0.25, "−0.3 to 0 eV": 0.21, "0 to 0.3 eV": 0.38, "0 to 1.5 eV": 0.37}, "shares_at_the_fermi_level_percent": {"Sn 5p": 43, "Sr 4d": 23, "Sn 5s": 8, "the rest": 26}, "states_at_the_fermi_level_per_eV_per_atom_of_its_element": {"Sr 4d": 0.31, "Zn 3d": 0.007, "Sn 5s": 0.054, "Sn 5p": 0.29}}, "ground_state": {"method": "r²SCAN", "program": "our DFT code", "energy_above_hull_meV_per_atom": 56, "magnetic_order": "none"}, "notes_on_the_results": {"notes": ["Within 1.5 eV of the Fermi level the density of states, per eV and atom and averaged over about 0.1 eV, is highest (0.50) at +0.30 eV. Within 1.5 eV of the Fermi level it is lowest (0.18) at −0.25 eV.", "The remaining notes are on the crystal's structure and ground state.", "The crystal lies 56 meV per atom above another structure of this formula, one from OQMD in space group P4/nmm."]}, "run_times": {"this_property": ["Our DFT code, r²SCAN single point with density of states, 2 runs (5 atoms, 8×8×8 k-mesh, 15×15×15 k-mesh for the density of states): 1.8 min each on 4 vCPUs (Intel Xeon).", "Of these, the runs added for the analysis of the shells (methods run: r²SCAN) used 7.1 vCPU-minutes.", "Of these, the runs added for the analysis of the Fermi level (methods run: r²SCAN) used 7.1 vCPU-minutes.", "A calculation may also rest on runs that weren't added for it."]}}